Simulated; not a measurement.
{"formula": "SbTeSe", "space_group": "C2/m", "property": "Seebeck coefficient against doping and temperature", "of": {"carriers": "electrons"}, "method": {"name": "Boltzmann equation at a constant relaxation time, on r²SCAN's bands with spin–orbit coupling and without rVV10", "program": "The DFT code and BoltzTraP2 26.3.1", "known_error": "In our tests on six undoped semimetals at 300 K, it had the wrong sign in four, and missed the measured coefficients by 9 to 177 μV/K. In later tests with the DFT code on ScAs and WSi₂, whose bands overlap by over 1 eV, it had the right signs, and missed their small coefficients by up to 7 μV/K. In our tests on 18 doped crystals with gaps under 1 eV in r²SCAN, it missed 76 measured coefficients by 24 μV/K in the median, and nine in ten by under 100."}, "notes": ["BoltzTraP2 interpolated the bands from 738 k-points that symmetry leaves distinct, and misses further points near the edges by about 2 meV.", "Each mass is that of one parabolic band with as many electrons and the same conductivity or Seebeck coefficient. Those are of the electrons alone, and count the undoped crystal's own among them.", "The values without an axis are for grains of all orientations side by side. In so low a symmetry the axes are the conductivity's principal ones, which are found anew at each doping and temperature.", "While one sign of carrier conducts, the coefficient depends on how the relaxation time changes with energy, and not on its length. The second set of values has scattering in proportion to the density of states, which in doped crystals missed measurements by more, nearly always falling short, and sometimes had the wrong sign. Among undoped semimetals it had the measured sign in CoSi, NbP, NbAs, TaAs and ScAs, but on r²SCAN's bands not in Fe₂VAl.", "Doping only moves the Fermi level in the static crystal's bands, which is crude at 10²¹ per cm³. Phonon drag and polarons are left out, and whether the crystal can be so doped or so heated isn't calculated."], "caution": "Some of these results are doubtful; see the notes after them.", "structure": {"cell": {"a": 14.282, "b": 4.186, "c": 6.737, "beta": 114.72}, "sites": [["Sb", "4i", 0.2295, 0, 0.2387], ["Te", "4i", 0.4181, 0, 0.0624], ["Se", "4i", 0.1349, 0, 0.4889]], "relaxed_in": "r²SCAN+rVV10", "starting_structure": "a calculated one from the Alexandria database"}, "values": {"net_doping_per_cm3": [1e+18, 1e+19, 1e+20, 1e+21], "seebeck_coefficient_microvolt_per_K": {"300 K": [-10, -66, -55, -35], "600 K": [2, -21, -112, -66], "900 K": [-23, -32, -103, -91]}, "seebeck_coefficient_with_scattering_by_density_of_states_microvolt_per_K": {"300 K": [-65, -68, -8, -20], "600 K": [-68, -65, -26, -28], "900 K": [-57, -55, -40, -31]}, "seebeck_coefficient_by_axis_microvolt_per_K": {"best conducting": {"300 K": [-78, -104, -52, -39], "600 K": [-89, -101, -117, -71], "900 K": [-119, -124, -148, -97]}, "second": {"300 K": [151, 5, -63, -13], "600 K": [158, 128, -96, -38], "900 K": [134, 124, 9, -59]}, "third": {"300 K": [103, 103, -67, -26], "600 K": [180, 163, -85, -57], "900 K": [146, 138, 30, -80]}}, "conductivity_over_relaxation_time_1e18_per_ohm_m_s": {"300 K": [2.0, 2.4, 11, 70], "600 K": [5.7, 5.8, 11, 68], "900 K": [12, 12, 14, 65]}, "conductivity_over_relaxation_time_by_axis_1e18_per_ohm_m_s": {"best conducting": {"300 K": [4.1, 5.5, 27, 160], "600 K": [11, 12, 26, 160], "900 K": [22, 22, 31, 160]}, "second": {"300 K": [1.1, 0.88, 3.7, 24], "600 K": [3.2, 3.0, 4.0, 22], "900 K": [6.9, 6.8, 6.4, 21]}, "third": {"300 K": [0.91, 0.84, 2.3, 22], "600 K": [2.9, 2.7, 2.8, 20], "900 K": [6.0, 5.9, 5.2, 19]}}, "undoped_seebeck_coefficient_microvolt_per_K": {"300 K": -2, "600 K": 5, "900 K": -22}, "undoped_seebeck_coefficient_with_scattering_by_density_of_states_microvolt_per_K": {"300 K": -64, "600 K": -68, "900 K": -57}, "undoped_seebeck_coefficient_by_axis_microvolt_per_K": {"best conducting": {"300 K": -72, "600 K": -88, "900 K": -119}, "second": {"300 K": 152, "600 K": 161, "900 K": 135}, "third": {"300 K": 114, "600 K": 182, "900 K": 147}}, "undoped_conductivity_over_relaxation_time_1e18_per_ohm_m_s": {"300 K": 2.0, "600 K": 5.7, "900 K": 12}, "undoped_conductivity_over_relaxation_time_by_axis_1e18_per_ohm_m_s": {"best conducting": {"300 K": 4.0, "600 K": 11, "900 K": 22}, "second": {"300 K": 1.1, "600 K": 3.2, "900 K": 6.9}, "third": {"300 K": 0.92, "600 K": 2.9, "900 K": 6.0}}, "undoped_carriers_of_each_sign_per_cm3": {"300 K": 8.3e+18, "600 K": 3.1e+19, "900 K": 8.1e+19}, "fermi_level_above_the_conduction_band_bottom_eV": {"300 K": [0.03, 0.05, 0.2, 0.46], "600 K": [0.07, 0.08, 0.17, 0.45], "900 K": [0.1, 0.11, 0.16, 0.43]}, "conductivity_mass_in_electron_masses": {"300 K": [0.19, 0.19, 0.26, 0.4], "600 K": [0.24, 0.24, 0.28, 0.42], "900 K": [0.3, 0.3, 0.32, 0.43]}, "seebeck_mass_in_electron_masses": {"300 K": [0.32, 0.32, 0.4, 1.2], "600 K": [0.4, 0.41, 0.54, 1.1], "900 K": [0.62, 0.63, 0.71, 1.1]}, "highest_power_factor_over_relaxation_time_1e10_W_per_m_K2_s": {"300 K": 12, "600 K": 35, "900 K": 57}, "doping_at_that_power_factor_per_cm3": {"300 K": 5e+20, "600 K": 5e+20, "900 K": 7e+20}, "seebeck_coefficient_at_that_power_factor_microvolt_per_K": {"300 K": -57, "600 K": -91, "900 K": -109}, "with_a_coefficient_of_at_least_100_microvolt_per_K": {"highest_power_factor_over_relaxation_time_1e10_W_per_m_K2_s": {"600 K": 33}, "doping_at_that_power_factor_per_cm3": {"600 K": 4e+20}, "seebeck_coefficient_at_that_power_factor_microvolt_per_K": {"600 K": -101}}, "overlap_of_these_bands_eV": 0.03}, "ground_state": {"method": "r²SCAN+rVV10", "program": "dft", "energy_above_hull_meV_per_atom": 48, "magnetic_order": "none"}, "notes_on_the_results": {"notes": ["The undoped crystal's own electrons and holes change the coefficient by 10 μV/K or more up to 10¹⁹ per cm³ at 300 K, up to 10²⁰ at 600 K and up to 10²⁰ at 900 K, and the second set's often at heavier doping and lower temperature too. Those values, of which some even have their sign reversed, hang on the overlap, and on giving electrons and holes the same relaxation time. r²SCAN can close a real gap. HSE06 gives these bands a gap of 0.21 eV.", "The bands have an overlap of 0.03 eV, against a gap or overlap of under 0.05 eV without spin–orbit coupling. A narrow gap or an overlap can change much with the method, and these results with it.", "Within 0.3 eV of their bottom, the conduction bands have minima at the zone-boundary point k = (1, 0, −0.5) (one valley), at a point near k = (1, 0.42, −0.5) (2 valleys, 0.25 eV higher) and at a point near k = (0.69, 0.27, 0.35) (4 valleys, 0.30 eV higher). Here k is in the reciprocal axes of the conventional cell. Valleys with a barrier of under 15 meV between them count as one.", "If the real crystal has a gap, even HSE06 may leave it too narrow or closed, since the structure was relaxed without one, which can move the bonds that set it.", "The undoped values hang on the overlap, and the coefficient above all on the assumption that electrons and holes have the same relaxation time. At 600 K the two sets disagree even in its sign, so the bands alone don't settle it.", "The highest power factor is sought among the dopings of 10¹⁷ to 10²¹ per cm³ that give the coefficient the carriers' own sign, and leave the Fermi level within 0.5 eV of the overlap. At 300 and 600 K its coefficient is under 100 μV/K in size, so the carriers' own conduction of heat would leave a poor thermoelectric.", "The remaining notes are on the crystal's structure and ground state.", "The ground state's bands, in r²SCAN+rVV10, touch or overlap only slightly, and that functional can close a real gap."]}, "run_times": {"this_property": ["r²SCAN single point (6 atoms, 48 k-points): 10 s on 4 vCPUs (AMD EPYC 7R32).", "r²SCAN single point (6 atoms, 192 k-points): 11 s on 4 vCPUs (AMD EPYC).", "r²SCAN single point with band energies, 2 runs (6 atoms, 135 k-points): 9 s (bands at 205 k-points) and 23 s (bands at 1,133 k-points) on 16 vCPUs (AMD EPYC).", "r²SCAN single point with band energies, 3 runs (6 atoms, 135 k-points): from 8 s (bands at 10 k-points) to 17 s (bands at 79 k-points) on 4 vCPUs (AMD EPYC), summing to 36 s.", "r²SCAN+SOC single point with band energies, 4 runs (6 atoms, 120 k-points): from 15 s (bands at 60 k-points) to 41 s (bands at 295 k-points) on 16 vCPUs (AMD EPYC), summing to 2.0 min.", "BoltzTraP2, band interpolation and Boltzmann transport (6 atoms, 4 bands, 738 irreducible k-points): 28 s on 4 vCPUs (AMD EPYC).", "BoltzTraP2, band interpolation and search for valleys (6 atoms, 4 bands, 738 irreducible k-points): 24 s on 4 vCPUs (AMD EPYC).", "Together these used 49 vCPU-minutes."]}}